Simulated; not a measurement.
{"formula": "NaMnAs", "space_group": "P4/nmm", "property": "magnetic ordering temperature, exchange couplings and magnons", "method": {"name": "r²SCAN linear response, with a classical Monte Carlo", "program": "The DFT code and UppASD 6.0.2"}, "notes": ["The spins are turned slightly, with all the electrons free to relax, and the energy is mapped on E = −Σ J e·e over pairs of unit vectors, so a positive J favours parallel spins.", "The magnons are from linear spin-wave theory without anisotropy.", "The Curie–Weiss temperature is much rougher than an ordering temperature, and can have the wrong sign where couplings compete.", "A coupling's neighbours are the number of such pairs that an atom of its first site has, on average.", "With the same couplings, quantum spins S would have mean-field and Curie–Weiss temperatures (S + 1)/S times as large as these classical ones.", "The remaining notes are on the crystal's structure and ground state.", "r²SCAN can choose the wrong magnetic order, or give one to a crystal that really has none."], "caution": "Some of these results are doubtful; see the notes after them.", "structure": {"origin_choice": 2, "cell": {"a": 4.178, "c": 7.042}, "sites": [["Na", "2c", 0.25, 0.25, 0.3561], ["Mn", "2a", 0.75, 0.25, 0], ["As", "2c", 0.25, 0.25, 0.7877]], "relaxed_in": "r²SCAN", "starting_structure": "a measured one from the Crystallography Open Database"}, "values": {"neel_temperature_K": 351, "mean_field_temperature_K": 1120, "curie_weiss_temperature_K": -2390, "model_keeps_the_order": true, "magnon_bandwidth_meV": 132, "fastest_magnon_speed_km_per_s": 36, "slowest_magnon_speed_km_per_s": 10, "mean_spins_with_what_they_induce_μB": {"Mn": 4.5}, "chief_couplings": [{"pair": "Mn–Mn", "distance_Å": 2.95, "neighbours": 4, "spins": "opposed", "J_meV": -112.4}, {"pair": "Mn–Mn", "distance_Å": 4.18, "neighbours": 4, "spins": "parallel", "J_meV": -41.9}, {"pair": "Mn–Mn", "distance_Å": 5.91, "neighbours": 4, "spins": "parallel", "J_meV": 1.9}, {"pair": "Mn–Mn", "distance_Å": 7.64, "neighbours": 8, "spins": "opposed", "J_meV": -0.7}]}, "measured": ["The measured magnetic order is antiferromagnetic, k = (0, 0, 0), by neutron diffraction, on a powder (quoted by Volný et al., arXiv:2109.03348, 2021).", "A real order can be non-collinear, or repeat over a longer distance than any of the few arrangements that are calculated."], "ground_state": {"method": "r²SCAN", "program": "dft", "energy_above_hull_meV_per_atom": 0, "magnetic_order": "antiferromagnetic"}, "notes_on_the_results": {"notes": ["In this calculation it is an insulator.", "All of one atom's couplings add up to: Mn +290 meV. In such a sum each counts as positive where it favours this order. The model fades them out between 7 and 14 Å, and each sum is of the faded ones, though the chief couplings are given whole. In the model, parallel spins lie 454 meV per spin above this order, with the structure held.", "In the model this order is stable against every small turn, so no spiral, canting or other order lies lower.", "In one direction its order has next to no stiffness, since its layers or chains are hardly coupled or since couplings cancel, and a lone layer or chain of such spins never quite orders. So the Monte Carlo's figure is only an estimate: the temperature at which the order spreads across the finite sample that was simulated, or across one of its layers. Whether and where the real crystal orders would depend on its anisotropy and on quantum fluctuations, which are left out. Couplings that oppose this order cancel 38% of those that favour it. The Monte Carlo's figure is sensitive to errors in that share.", "The response is on a k-mesh of 216 points, with a smearing of 0.05 eV.", "For Cr, Mn, Fe and Ni, r²SCAN's couplings are usually too strong (judging by Alaei et al., arXiv:2504.15764). Classical spins order too low, which partly hides that in the temperature.", "The remaining notes are on the crystal's structure and ground state.", "Without a U, the gap in r²SCAN of a compound with moments on an open d shell can be several times too narrow."]}, "run_times": {"this_property": ["r²SCAN single point (6 atoms, 128 k-points, spin-polarised, light settings): 6 s on 4 vCPUs (AMD EPYC).", "r²SCAN single point with exchange couplings (6 atoms, 216 k-points, spin-polarised): 6.8 min on 4 vCPUs (Intel Xeon).", "UppASD, classical Heisenberg Monte Carlo temperature scan with the model's ground state and spin waves (2 spins and 166 couplings per cell, supercells of some thousands of spins): 3.6 min on 2 vCPUs (AMD EPYC).", "Together these used 35 vCPU-minutes."]}}